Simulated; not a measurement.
{"formula": "Sr3MgTa2O9", "space_group": "P-3m1", "property": "electronic permittivity and Born charges", "method": {"name": "HSE06 perturbation theory, with the ions held, on the structure from r²SCAN", "program": "dft", "known_error": "In our tests of HSE06 on 19 crystals without moments, the electronic permittivity was typically 2% from the measured one, and at worst 35% too low."}, "notes": ["Those differ slightly, which adds to the error of any difference between the runs, and can by itself fail a check.", "The indices and the reflectance, at normal incidence, hold well below the gap and above the vibrations, and the polarisability is by Clausius and Mossotti's relation. A single permittivity is a mean over directions, and the single index and the reflectance follow from the mean electronic permittivity. The principal indices are listed lowest first, and the birefringence is their spread.", "Tensors have x along a and y in the plane of a and b, and a Born tensor is that of the atom at its site's listed position, with a row for each direction of the field. An element's sites are numbered in the structure's order.", "The structure's stability wasn't tested in HSE06.", "The values leave out spin–orbit coupling.", "The remaining notes are on the crystal's structure and ground state.", "A real form can lie above another if it is made at high pressure or temperature. DFT can also misrank two forms, as r²SCAN puts rutile above anatase, and hcp Co above bcc.", "In a wide-gap oxide of Ti, V, Nb, Ta, Mo or W, the gap in r²SCAN is typically 0 to 15% below the measured edge of absorption, by our tests."], "caution": "Some of these results are doubtful; see the notes after them.", "values": {"electronic_permittivity": 3.84, "refractive_index": 1.96, "principal_refractive_indices": [1.946, 1.967, 1.967], "birefringence": 0.021, "reflectance_below_the_gap": 0.105, "electronic_polarisability_Å3_per_formula_unit": 22.4, "electronic_permittivity_tensor": [[3.87, 0, 0], [0, 3.87, 0], [0, 0, 3.79]], "born_charges_e": [{"site": "Sr1", "mean": 2.53, "tensor": [[2.77, 0, 0], [0, 2.77, 0], [0, 0, 2.05]]}, {"site": "Sr2", "mean": 2.58, "tensor": [[2.46, 0, 0], [0, 2.46, 0], [0, 0, 2.81]]}, {"site": "Mg", "mean": 2.64, "tensor": [[2.6, 0, 0], [0, 2.6, 0], [0, 0, 2.73]]}, {"site": "Ta", "mean": 6.25, "tensor": [[6.41, 0, 0], [0, 6.41, 0], [0, 0, 5.93]]}, {"site": "O1", "mean": -2.75, "tensor": [[-1.72, 0, 0], [0, -3.88, -1.65], [0, -1.33, -2.67]]}, {"site": "O2", "mean": -2.43, "tensor": [[-2.75, 0.51, -0.61], [0.51, -2.16, 0.35], [-0.71, 0.41, -2.38]]}]}, "structure": {"cell": {"a": 5.656, "c": 6.954}, "sites": [["Sr", "1a", 0, 0, 0], ["Sr", "2d", "1/3", "2/3", 0.3376], ["Mg", "1b", 0, 0, 0.5], ["Ta", "2d", "1/3", "2/3", 0.8209], ["O", "3e", 0.5, 0, 0], ["O", "6i", 0.1692, 0.8308, 0.672]], "relaxed_in": "r²SCAN", "starting_structure": "a calculated one from the Materials Project"}, "ground_state": {"method": "r²SCAN", "program": "dft", "energy_above_hull_meV_per_atom": 10, "magnetic_order": "none"}, "notes_on_the_results": {"notes": ["The field's k-mesh was a little too coarse. So HSE06's response is corrected by two thirds of the change that r²SCAN shows from that mesh to a converged one, since HSE06's electronic permittivity changed by about that share in our tests. Uncorrected, the mean electronic permittivity is 3.82.", "The remaining notes are on the crystal's structure and ground state.", "The crystal lies 10 meV per atom above another structure of this formula, one from our own calculations in space group P-3c1."]}, "run_times": {"this_property": ["HSE06 single point (15 atoms, 18 k-points): 11 s on 16 vCPUs (AMD EPYC).", "HSE06 DFPT permittivity and Born charges with their ground state (15 atoms, 18 k-points): 2.2 min on 16 vCPUs (AMD EPYC).", "r²SCAN DFPT permittivity and Born charges with their ground state (15 atoms, 18 k-points): 48 s on 4 vCPUs (AMD EPYC).", "r²SCAN DFPT permittivity and Born charges with their ground state (15 atoms, 4×4×4 k-mesh, 4×4×4 k-mesh for the density and further k-points of its own for the field's response): 13 s on 16 vCPUs (AMD EPYC).", "Together these used 44 vCPU-minutes."]}}